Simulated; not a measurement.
{"step": "cyclo[CCH2CHCHCHCHCHCH]* → cyclo[CCH2CCHCHCHCHCH]* + H*", "face": "PtSi(011)", "about": "Part of a network of reactions for the thermal atomic layer deposition of PtSi on itself. The slab was cut from the crystal at rev-vdW-DF2's lattice (a = 5.657, b = 3.626, c = 5.967 Å), and is 8.2 Å thick, with its lowest 50% of atoms held and Si outermost. In rev-vdW-DF2 it had the lowest surface energy of 37 endings of 9 low-index faces that aren't polar, each in its smallest cell, at chemical potentials midway between those of the film's equilibria with its two neighbouring solids. In rev-vdW-DF2's tests of this slab with Cl, CO and an adatom, a finer k-mesh than the energies' moved an energy of adsorption by up to 0.02 eV (1.4%), and more held layers by 0.11 eV (9.7%), where the percentages are of those energies' mean size.", "method": "Plane-wave PAW DFT in our DFT code. rev-vdW-DF2 made the structures and vibrations, from starts that learned potentials proposed, and r²SCAN+rVV10, optB88-vdW and RPBE are single points on those structures. optB88-vdW is close kin to rev-vdW-DF2, so their agreement shows little, and RPBE has no dispersion, so it binds large fragments too weakly. A star marks what is adsorbed. Each fragment is alone in its cell on a clean face, where a film that grows is crowded and rough. Energies are electronic, with no zero-point energy unless they say so. The slab is Pt48Si48, with its lowest 48 atoms held, in a cell of 1.58 nm² by 27.5 Å, with a dipole correction. Its k-mesh is 2×2 shifted for structures and 2×2 shifted for energies, which are extrapolated from a Gaussian smearing of 0.2 eV. Each energy had a search for lower electronic states. rev-vdW-DF2's also tested for a magnet, and the other methods have spin only where it found one. Wavenumbers are with the slab held still, so by the reduced mass the stretch of a bond to one of its atoms is too low, by up to about half where that atom is much the lighter. Reactants and products are each at their lowest found, and apart, from runs that aren't among those timed here. Atoms count as bonded within 1.22 times the sum of their covalent radii plus 0.1 Å, and hollows of different stacking aren't told apart.", "search": "The learned potential PET-MAD began 18 scans and 40 guesses with the bonds half made, and refined the lowest, which it also tried at 24 other places. Another learned potential climbed from 32 copies of the lowest tops. DFT tried 3 of the lowest paths, and a lower one may exist. Moves between sites and conformers are taken to be faster than the step. One calculator jumped between all these structures, which is the likely cause of any warning on its trajectory's energy.", "known_errors": ["Against 15 barriers of small molecules on Ru, Rh, Ir and NiAl, derived from measurements (three are those of functionals that match molecular beams, one of them RPBE), the mean absolute error was 0.41 eV (46% of the mean size) in rev-vdW-DF2, 0.50 (55%) in r²SCAN+rVV10, 0.35 (39%) in optB88-vdW and 0.16 (18%) in RPBE. On average rev-vdW-DF2 put the 7 from the gas 0.56 eV (77%) too low, the 5 splittings on the surface 0.29 eV (31%) too low and the 3 recombinations 0.28 eV (22%) too high. In rev-vdW-DF2, 29 differences between them of over 0.2 eV (0.87 on average) were 58% off, and 86% had the right sign. So rev-vdW-DF2 missed our pass mark (0.2 eV and 25%, with differences under 50% off and 85% right in sign). RPBE met it. Trends between faces are barely tested. No measured case had a halogen, a precursor or a large ligand, or was on Mo or a silicide.", "A random 162 steps were searched again on PET-MAD alone, about three times as hard and from another seed. In rev-vdW-DF2 its top was over 0.1 eV lower (about 14% of a typical barrier) in 24, and that much higher in 11. Only 10 of the lower ones were converged saddles that lead to the products, and those were at most 0.5 eV lower.", "As a test of the program alone, VASP made r²SCAN+rVV10 single points on the same structures for 1099 steps of smaller fragments without spin. Its barriers differed from our DFT code's by a mean 0.004 eV (0.6% of their mean size), and by at most 0.03."], "outcome": "The top is a saddle that was converged on DFT's forces, with a negative curvature along its mode. DFT relaxations from its two sides gave the structures before and after it. Those could stop at 0.05 eV/Å, so either may be a shelf and no true minimum.", "top_above_the_reactants_eV": {"rev-vdW-DF2": 1.55, "r²SCAN+rVV10": 1.66, "optB88-vdW": 1.61, "RPBE": 1.51, "range": "0.15 eV, 9% of their mean size (0.11 eV without RPBE)"}, "reaction_energy_eV": {"rev-vdW-DF2": 0.36, "r²SCAN+rVV10": 0.29, "optB88-vdW": 0.35, "RPBE": 0.27, "range": "0.09 eV, 28% of their mean size (0.07 eV without RPBE)", "signs": "agree"}, "rates": {"about": "By transition-state theory, at kT/h over the highest in free energy of the top and the two sides, with no tunnelling, diffusion or count of equivalent paths. Where two fragments meet, a constant is per site, and is to be multiplied by both coverages. The adsorbate's atoms vibrate harmonically on a rigid slab, with imaginary modes and those under 50 cm⁻¹ raised to that, which understates the entropy of what is loosely bound.", "°C": [200, 300, 400], "forward": {"rev-vdW-DF2_zero_point_change_to_the_top_eV": -0.18, "rev-vdW-DF2_prefactor_over_the_top_at_300_°C_per_s": "5.7e+12", "log10_rate_constant_per_s": {"rev-vdW-DF2": [-1.9, 0.7, 2.6], "r²SCAN+rVV10": [-3.1, -0.3, 1.7], "optB88-vdW": [-2.6, 0.2, 2.1], "RPBE": [-1.5, 1.0, 2.8], "range": [1.6, 1.3, 1.1], "range_without_RPBE": [1.2, 1.0, 0.9]}}, "backward": {"rev-vdW-DF2_zero_point_change_to_the_top_eV": -0.05, "rev-vdW-DF2_prefactor_over_the_top_at_300_°C_per_s": "4.8e+12", "log10_rate_constant_per_s": {"rev-vdW-DF2": [0.5, 2.6, 4.2], "r²SCAN+rVV10": [-1.4, 1.1, 2.8], "optB88-vdW": [-0.2, 2.1, 3.7], "RPBE": [0.0, 2.2, 3.8], "range": [1.9, 1.5, 1.4], "range_without_RPBE": [1.9, 1.5, 1.4]}}}, "in_rev-vdW-DF2": {"apart": {"cyclo[CCH2CHCHCHCHCHCH]*": "C to 1 Si (×2)", "cyclo[CCH2CCHCHCHCHCH]*": "C to 1 Si (×2)", "H*": "H to 1 Si"}, "along_the_path": {"before": {"eV_against_the_top_on_the_structures_mesh": -1.0, "parting_C12–H13_Å": 1.1, "bonded": "C to 1 Si (×2)"}, "top": {"eV_against_the_top_on_the_structures_mesh": 0.0, "parting_C12–H13_Å": 1.76, "bonded": "C to 1 Si (×2); H to 1 Pt"}, "after": {"eV_against_the_top_on_the_structures_mesh": -0.3, "parting_C12–H13_Å": 2.84, "bonded": "C to 1 Si (×2); H to 1 Pt"}}, "at_the_top": {"bonds_to_the_slab_Å": {"C1–Si(s)": [1.88], "C12–Si(s)": [1.88], "H13–Pt(s)": [1.7]}, "own_bonds_Å": {"C1–C2": 1.36, "C2–C4": 1.44, "C4–C6": 1.39, "C6–C8": 1.43, "C8–C10": 1.39, "C10–C12": 1.41, "C1–C14": 1.5, "C12–C14": 1.54}, "bader_charge_e": -1.23, "bader_charges_e": {"C1": -0.69, "C2": -0.01, "C4": -0.02, "C6": -0.02, "C8": -0.02, "C10": 0.01, "C12": -0.71, "C14": 0.03}, "work_function_eV": {"clean": 5.07, "with_it": 4.55}, "d_band_centre_of_the_bonded_atoms_when_clean_eV": -3.52, "largest_move_of_a_slab_atom_Å": 0.09, "wavenumbers_cm-1": "745i 40 73 116 161 223 232 251 304 353 405 455 512 591 614 686 739 764 799 818 854 885 889 925 956 971 1030 1053 1170 1214 1234 1275 1303 1312 1373 1416 1429 1463 1501 1542 1561 2914 2969 2983 3024 3033 3046 3059", "structure_Å": "C1 0.00 0.00 1.79; C2 -0.94 -0.36 2.70; H3 -1.59 -1.22 2.46; C4 -1.21 0.26 3.97; H5 -1.70 -0.41 4.69; C6 -1.07 1.56 4.44; H7 -1.42 1.66 5.47; C8 -0.73 2.83 3.88; H9 -1.04 3.65 4.54; C10 -0.16 3.27 2.69; H11 -0.20 4.35 2.51; C12 0.47 2.48 1.71; H13 -0.91 2.10 0.69; C14 0.98 1.09 2.13; H15 1.95 0.90 1.63; H16 1.15 1.11 3.22; Si(s) -0.14 -0.38 -0.04; Si(s) 1.06 2.97 -0.01; Pt(s) -0.97 1.78 -0.98"}}, "run_times": ["a search for a fragment's poses with the learned potential PET-MAD (112 atoms): 787 s on 16 vCPUs (Intel Xeon).", "a search for a step's saddles with the learned potential PET-MAD (112 atoms): 570 s on 16 vCPUs (AMD EPYC).", "rev-vdW-DF2 search for a saddle and its ends in our DFT code, with the learned potential PET-MAD choosing the steps, 2 runs (112 atoms): 697 to 815 s each on 16 vCPUs (AMD EPYC).", "rev-vdW-DF2 relaxation of a slab in our DFT code (96 atoms): 43 s on 16 vCPUs (AMD EPYC).", "rev-vdW-DF2 single point on a slab in our DFT code, with a search for lower electronic states, 3 runs (96 to 112 atoms): 36 to 742 s each on 16 vCPUs (AMD EPYC, Intel Xeon).", "r²SCAN+rVV10 single point on a slab in our DFT code, with a search for lower electronic states, 2 runs (96 to 112 atoms): 139 to 678 s each on 16 vCPUs (AMD EPYC, Intel Xeon).", "optB88-vdW single point on a slab in our DFT code, with a search for lower electronic states, 2 runs (96 to 112 atoms): 39 to 62 s each on 16 vCPUs (AMD EPYC).", "RPBE single point on a slab in our DFT code, with a search for lower electronic states, 2 runs (96 to 112 atoms): 25 to 45 s each on 16 vCPUs (AMD EPYC, Intel Xeon).", "searches for saddles and their ends with a learned potential, and not DFT (112 atoms): 10 s on one shared H100.", "rev-vdW-DF2 force constants of an adsorbate by finite differences in our DFT code, 3 runs (112 atoms): 1,133 to 2,304 s each on 16 vCPUs (AMD EPYC, Intel Xeon)."]}